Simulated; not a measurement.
{"formula": "Ti6Ir7Ga16", "space_group": "Fm-3m", "property": "orbital make-up of the electronic states", "method": {"name": "r²SCAN, with Löwdin's projections of the states", "program": "our DFT code", "known_error": "In our tests on 61 crystals, our DFT code and VASP agreed within 0.05 eV on a centre and 1 point on a share nine times in ten, but another choice of orbitals often changes a share by 10 to 60% of itself, and typically moves a centre by 0.1 eV, or by 0.3 for an early metal's d and 0.7 for a metal's p."}, "notes": ["Our DFT code projects the states on free atoms' orbitals, made orthogonal by Löwdin's method, and our own script averages over energy, so counts and shares are approximate.", "A shell's centre is the mean energy of the middle 80% of its filled states, over all its element's atoms, and its marks are the means around their 10% and 90% points. Its count includes its share of the bonds, so a formally empty shell has one too.", "Energies are from the Fermi level, and states are counted down to −12 eV, or −17 for Ti 3d, Ga 4s and Ga 4p. A shell may have gaps between its marks, so its centre is a mean and needn't be a level. Weight in a distant band can pull a mark far out, and the centre too.", "Densities of states are of both spins, and are converged to about 5%, except beside narrow peaks and in dips. Those at the Fermi level are averaged over about 0.1 eV, so beside a steep edge they take in its tail.", "The rest of the states lies in shells that aren't named, such as most elements' outer s, or in no orbital, as between the atoms. Most metals' empty p shells aren't projected on, so their neighbours' counts and shares take in part of that weight.", "These states are calculated without spin–orbit coupling, which would split Ir 5d."], "structure": {"cell": {"a": 12.125}, "sites": [["Ti", "24e", 0.3164, 0, 0], ["Ir", "4a", 0, 0, 0], ["Ir", "24d", 0, 0.25, 0.25], ["Ga", "32f", 0.1224, 0.1224, 0.1224], ["Ga", "32f", 0.3491, 0.3491, 0.3491]], "relaxed_in": "r²SCAN", "starting_structure": "a calculated one from the Materials Project"}, "values": {"filled_shells": {"Ti 3d": {"electrons_per_atom": 2.9, "centre_eV": -1.4, "lower_mark_eV": -4.9, "upper_mark_eV": -0.2}, "Ir 5d": {"electrons_per_atom": 8.1, "centre_eV": -3.1, "lower_mark_eV": -5.5, "upper_mark_eV": -1.2}, "Ga 4s": {"electrons_per_atom": 1.0, "centre_eV": -7.38, "lower_mark_eV": -10.3, "upper_mark_eV": -3.5}, "Ga 4p": {"electrons_per_atom": 2.2, "centre_eV": -3.99, "lower_mark_eV": -8.5, "upper_mark_eV": -0.7}}, "states_at_the_fermi_level_per_eV_per_atom": 0.41, "mean_states_per_eV_per_atom_in_ranges_from_the_fermi_level": {"−1.5 to 0 eV": 0.62, "−0.3 to 0 eV": 0.54, "0 to 0.3 eV": 0.26, "0 to 1.5 eV": 0.51}, "shares_at_the_fermi_level_percent": {"Ti 3d": 47, "Ga 4p": 26, "Ir 5d": 20, "Ga 4s": 2, "the rest": 5}, "states_at_the_fermi_level_per_eV_per_atom_of_its_element": {"Ti 3d": 0.92, "Ir 5d": 0.34, "Ga 4s": 0.014, "Ga 4p": 0.19}}, "ground_state": {"method": "r²SCAN", "program": "our DFT code", "energy_above_hull_meV_per_atom": 74, "magnetic_order": "none"}, "notes_on_the_results": {"notes": ["Within 1.5 eV of the Fermi level the density of states, per eV and atom and averaged over about 0.1 eV, is highest (1.22) at +1.30 eV. Within 1.5 eV of the Fermi level it is lowest (0.080) at +0.35 eV."]}, "run_times": {"this_property": ["Our DFT code, r²SCAN single point with density of states (29 atoms, 5×5×5 k-mesh, 10×10×10 k-mesh for the density of states): 55 s on 16 vCPUs (AMD EPYC)."]}}